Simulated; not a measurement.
{"formula": "Ag3Au4Al2", "space_group": "C2/m", "property": "orbital make-up of the electronic states", "method": {"name": "r²SCAN, with Löwdin's projections of the states", "program": "our DFT code", "known_error": "In our tests on 61 crystals, our DFT code and VASP agreed within 0.05 eV on a centre and 1 point on a share nine times in ten, but another choice of orbitals often changes a share by 10 to 60% of itself, and typically moves a centre by 0.1 eV, or by 0.3 for an early metal's d and 0.7 for a metal's p."}, "notes": ["Our DFT code projects the states on free atoms' orbitals, made orthogonal by Löwdin's method, and our own script averages over energy, so counts and shares are approximate.", "A shell's centre is the mean energy of the middle 80% of its filled states, over all its element's atoms, and its marks are the means around their 10% and 90% points. Its count includes its share of the bonds, so a formally empty shell has one too.", "Energies are from the Fermi level, and states are counted down to −12 eV, or −17 for Al 3p. A shell may have gaps between its marks, so its centre is a mean and needn't be a level. Weight in a distant band can pull a mark far out, and the centre too.", "Densities of states are of both spins, and are converged to about 5%, except beside narrow peaks and in dips. Those at the Fermi level are averaged over about 0.1 eV, so beside a steep edge they take in its tail.", "These states are calculated without spin–orbit coupling, which would split Au 5d."], "caution": "Some of these results are doubtful; see the notes after them.", "structure": {"cell": {"a": 7.861, "b": 4.506, "c": 8.541, "beta": 90.05}, "sites": [["Ag", "2a", 0, 0, 0], ["Ag", "4i", 0.3338, 0, 0.4821], ["Au", "4i", 0.001, 0, 0.3285], ["Au", "4i", 0.3328, 0, 0.1441], ["Al", "4i", 0.3347, 0, 0.8097]], "relaxed_in": "r²SCAN", "starting_structure": "a calculated one from the Alexandria database"}, "values": {"filled_shells": {"Ag 4d": {"electrons_per_atom": 9.8, "centre_eV": -4.97, "lower_mark_eV": -6.6, "upper_mark_eV": -3.4}, "Au 5d": {"electrons_per_atom": 9.7, "centre_eV": -5.0, "lower_mark_eV": -6.7, "upper_mark_eV": -3.3}, "Al 3p": {"electrons_per_atom": 2.6, "centre_eV": -4.03, "lower_mark_eV": -7.5, "upper_mark_eV": -0.6}}, "states_at_the_fermi_level_per_eV_per_atom": 0.25, "mean_states_per_eV_per_atom_in_ranges_from_the_fermi_level": {"−1.5 to 0 eV": 0.29, "−0.3 to 0 eV": 0.27, "0 to 0.3 eV": 0.23, "0 to 1.5 eV": 0.21}, "shares_at_the_fermi_level_percent": {"Al 3p": 36, "Au 5d": 13, "Ag 4d": 7, "the rest": 44}, "states_at_the_fermi_level_per_eV_per_atom_of_its_element": {"Ag 4d": 0.052, "Au 5d": 0.073, "Al 3p": 0.4}}, "ground_state": {"method": "r²SCAN", "program": "our DFT code", "energy_above_hull_meV_per_atom": 52, "magnetic_order": "none"}, "notes_on_the_results": {"notes": ["Within 1.5 eV of the Fermi level the density of states, per eV and atom and averaged over about 0.1 eV, is highest (0.32) at −0.95 eV. Within 1.5 eV of the Fermi level it is lowest (0.19) at +0.70 eV.", "The rest of the states lies in shells that aren't named, such as most elements' outer s, or in no orbital, as between the atoms. At the Fermi level it is so large that the named shells are a poor description. Most metals' empty p shells aren't projected on, so their neighbours' counts and shares take in part of that weight.", "The remaining notes are on the crystal's structure and ground state.", "The crystal's structure is within 0.1 Å of space group P-3m1."]}, "run_times": {"this_property": ["Our DFT code, r²SCAN single point with density of states (9 atoms, 324 k-points, 2,312-point k-mesh for the density of states): 74 s on 16 vCPUs (Intel Xeon)."]}}